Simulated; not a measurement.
{"formula": "Lu2Cr2C3", "space_group": "C2/m", "property": "surface energy and work function", "of": {"face": "(1 0 0)", "terminations": ["Lu, with Cr at 0.45 Å beneath it as cut", "C, with Lu at 1.08 Å beneath it as cut"]}, "method": {"name": "r²SCAN on a slab", "program": "dft", "known_error": "In our r²SCAN tests on four faces of Fe and Ni, work functions were 0.25 to 1.0 eV too low, and Fe's mean surface energy matched measurement; other magnets' are untested."}, "notes": ["The slab was started in the crystal's magnetic order, and no other was tried at the face.", "The surface stress is rough: in our test on one face of a metal, it went from 0.8 to 1.9 N/m with the mesh and the thickness.", "The moments are sizes, for each element's outermost atoms, however deep those lie. Each is within a sphere whose radius is about 0.4 of its atom's shortest bond, so a change in that bond at the face changes the value by that alone.", "The cut breaks 22.4 Lu–Cr (3.11 Å), 11.2 Lu–C (2.41 Å), 11.2 Lu–Lu (3.41 to 3.52 Å) and 5.6 Cr–C (1.89 Å) bonds per nm², for the two new faces together.", "The slab's two sides differ, so its energy and stress are their means, and any pair of numbers is in the order of the terminations.", "The slab is bare and stoichiometric. A learned potential (PET-OMat) chose its cut and starting positions, from which r²SCAN relaxed it, with its middle held. A reconstruction may have been missed, and no other thickness was tried.", "The remaining notes are on the crystal's structure and ground state.", "r²SCAN can give a metal moments that are too large, or that the real one lacks, and can choose the wrong order."], "values": {"mean_surface_energy_J_per_m2": 2.31, "work_function_eV": [3.69, 4.71], "mean_tensile_surface_stress_averaged_over_directions_N_per_m": 0.0, "outer_atoms_move_out_from_slab_middle_A": [{"Lu": -0.07}, {"C": -0.23}], "moment_within_spheres_of_topmost_atoms_μB": [{"Cr": 2.34}, {"Cr": 0.22}], "their_moment_within_spheres_in_the_crystal_μB": [{"Cr": 0.73}, {"Cr": 0.73}]}, "structure": {"cell": {"a": 10.391, "b": 3.307, "c": 5.404, "beta": 106.65}, "sites": [["Lu", "4i", 0.3912, 0, 0.6838], ["Cr", "4i", 0.1543, 0, 0.8827], ["C", "2a", 0, 0, 0], ["C", "4i", 0.2815, 0, 0.2364]], "relaxed_in": "r²SCAN", "starting_structure": "a calculated one from the Materials Project", "slab": {"atoms": 28, "thickness_A": 19.9, "surface_cell": {"a": 3.31, "b": 5.4, "gamma": 90.0}}}, "ground_state": {"method": "r²SCAN", "program": "dft", "energy_above_hull_meV_per_atom": 0, "magnetic_order": "antiferromagnetic"}, "notes_on_the_results": {"notes": ["Another cut of this face gives 2.2 J/m²."]}, "run_times": {"this_property": ["The learned potential PET-OMat, first guess at the structure, which DFT may not use (14 atoms): 10 s on 4 vCPUs (AMD EPYC).", "The learned potential PET-OMat, screening and relaxations of candidate slabs, 3 runs (at most 96 atoms): from 42 s to 3.1 min (both of those: 1 face) on 16 vCPUs (Intel Xeon), summing to 6.7 min.", "r²SCAN relaxation in a fixed cell, 4 runs (spin-polarised, cell with vacuum): from 46 s (28 atoms, 44 k-points, 6 steps) to 6.8 min (28 atoms, 77 k-points, 8 steps) on 16 vCPUs (AMD EPYC), summing to 15 min.", "r²SCAN single point, 8 runs (spin-polarised): from 48 s (14 atoms, 1,360 k-points) to 3.9 min (56 atoms, 90 k-points, cell with vacuum) on 16 vCPUs (AMD EPYC), summing to 16 min.", "Together these used 10 vCPU-hours.", "These runs were for 4 cuts of its faces together."]}}